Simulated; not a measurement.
{"formula": "Sc6Si2SeS3", "space_group": "C2/m", "property": "electric field gradients and quadrupole couplings", "method": {"name": "r²SCAN", "program": "dft", "known_error": "In our tests on 74 crystals, 83 quadrupole couplings of various elements lay typically 10% from the measured ones, and within 25% four times in five, though small ones can be far off."}, "notes": ["The gradients are for atoms at rest. Vzz is the tensor's principal value of largest size. A coupling is the size of eQVzz/h, for the isotope's tabulated quadrupole moment Q (Stone, IAEA, INDC(NDS)-0833, 2021). A site's number counts its element's sites in the structure's order."], "caution": "Some of these results are doubtful; see the notes after them.", "values": {"sites": {"Sc1": {"Vzz_1e21_V_per_m2": 0.43, "asymmetry": 0.57, "Vzz_axis": "at 58° to its shortest bond (to Si)", "isotope": "45Sc", "quadrupole_coupling_size_MHz": 2.28, "highest_NQR_line_MHz": 0.472}, "Sc2": {"Vzz_1e21_V_per_m2": 2.2, "asymmetry": 0.2, "Vzz_axis": "along its bonds to S and Se", "isotope": "45Sc", "quadrupole_coupling_size_MHz": 11.7, "highest_NQR_line_MHz": 2.49}, "Sc3": {"Vzz_1e21_V_per_m2": -1.98, "asymmetry": 0.07, "Vzz_axis": "along its bonds to S and Si", "isotope": "45Sc", "quadrupole_coupling_size_MHz": 10.6, "highest_NQR_line_MHz": 2.26}, "Si": {"Vzz_1e21_V_per_m2": -0.66, "asymmetry": 0.4}, "Se": {"Vzz_1e21_V_per_m2": 1.79, "asymmetry": 0.6}, "S1": {"Vzz_1e21_V_per_m2": -0.81, "asymmetry": 0.29, "isotope": "33S", "quadrupole_coupling_size_MHz": 1.36, "highest_NQR_line_MHz": 0.689}, "S2": {"Vzz_1e21_V_per_m2": -0.9, "asymmetry": 0.2, "isotope": "33S", "quadrupole_coupling_size_MHz": 1.5, "highest_NQR_line_MHz": 0.757}}}, "structure": {"cell": {"a": 16.511, "b": 3.763, "c": 7.61, "beta": 103.46}, "sites": [["Sc", "4i", 0.1662, 0, 0.585], ["Sc", "4i", 0.1704, 0, 0.0939], ["Sc", "4i", 0.4948, 0, 0.7364], ["Si", "4i", 0.3322, 0, 0.6635], ["Se", "2a", 0, 0, 0], ["S", "2c", 0, 0, 0.5], ["S", "4i", 0.3363, 0, 0.1627]], "relaxed_in": "r²SCAN", "starting_structure": "a calculated one from the Alexandria database"}, "ground_state": {"method": "r²SCAN", "program": "dft", "energy_above_hull_meV_per_atom": 32, "magnetic_order": "none"}, "notes_on_the_results": {"notes": ["At Si, Se, S1 and S2, a coarser mesh of k-points may change the gradient by up to a quarter, or by 0.04 × 10²¹ V/m² where it is small."]}, "run_times": {"this_property": ["r²SCAN single point with electric field gradients, 2 runs (12 atoms): 17 s (450 k-points) and 19 s (972 k-points) on 16 vCPUs (AMD EPYC)."]}}